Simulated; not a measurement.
{"formula": "SbI3", "space_group": "R-3", "property": "the band gap as a Kohn–Sham gap plus an explicit derivative discontinuity", "method": {"name": "the GLLB-SC potential, starting from the crystal as relaxed in r²SCAN+rVV10", "program": "GPAW 26.7.0", "run_in": "GLLB-SC", "in_general": "Kuisma and colleagues' potential (2010) models exact exchange, and jumps when an electron is added. It runs self-consistently on the ground state's structure, in any antiferromagnetic order, without spin–orbit coupling. Against measured gaps (Tran and Blaha's list, 2017), at measured cells, ours err by 0.35 eV without bias for 29 common s–p semiconductors. They average 0.8 eV too high for 19 wide-gap insulators, and 0.9 too low for four copper(I) compounds. GPAW gives the levels and the discontinuity, and our own scripts find the band edges. Any check in JDFTx uses pseudopotentials from an atomic solver of our own, since it can't read GPAW's files."}, "structure": {"cell": {"a": 7.423, "c": 20.701}, "sites": [["Sb", "6c", 0, 0, 0.1683], ["I", "18f", 0.0057, 0.3366, 0.919]], "relaxed_in": "r²SCAN+rVV10", "starting_structure": "a measured one from the Crystallography Open Database"}, "values": {"band_gap_in_GLLB-SC_in_eV": 3.18, "excess_of_the_least_direct_gap_over_the_band_gap_in_GLLB-SC_in_eV": 0}, "notes_on_the_results": {"notes": ["Band gap in GLLB-SC, by GPAW, on the structure that r²SCAN+rVV10 gave: 3.18 eV, direct, at a point near k = (0, 0, 1.25). Here k is in the reciprocal axes of the conventional cell.", "The Kohn–Sham levels lie 2.23 eV apart, and the derivative discontinuity raises the empty ones by 0.94 eV.", "Band gap in r²SCAN+rVV10 itself, by our DFT code in the ground state: 2.25 eV, indirect, from a point near k = (0, 0.05, 1.12) to a point near k = (0.16, 0.15, 0.24)."]}, "run_times": {"this_calculation": ["GPAW, GLLB-SC ground state and band-edge search (8 atoms, 3×3×3 k-mesh): 3.8 min on 16 vCPUs (Intel Xeon)."]}}